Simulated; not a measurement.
{"formula": "Ti2CoRh", "space_group": "Fm-3m", "property": "relaxed structure and formation energy", "method": {"name": "r²SCAN", "program": "dft", "known_error": "On magnetic metals in our tests, it missed measured formation enthalpies by 0.08 eV per atom and volumes by 2% on average. Its competing phases and elements may have used any of our builds. Put on one zero, their energies agreed within 0.13 meV per atom in nine of ten, but about one magnetic run in fifty ended in another state."}, "notes": ["A learned potential took the relaxation's first steps, and DFT finished it. No distortion of lower symmetry was looked for, except any that an order of spins or orbitals brings, so the crystal may be unstable against one.", "The hull is built from a list of measured and predicted phases of these elements, in the same method. Most of those were relaxed by a learned potential and then loosely by DFT, which in a few left the potential's cell as it was.", "In our tests the cohesive energies of 22 transition metals missed by 0.4 eV per atom on average, and a compound carries its elements' errors in proportion.", "The states at the Fermi level are averaged over about 0.1 eV.", "The formation energy is relative to ω-Ti (lower in r²SCAN than its usual form), ferromagnetic fcc Co (lower in r²SCAN than its usual form) and fcc Rh.", "Our list of phases has no other structure of this formula, so none was compared.", "r²SCAN puts the magnetic metals Cr, Fe and Co too low in energy beside many of their compounds, so one that has been made can seem unstable, most of all where that element is among its competing phases. In our tests, the formation energies of CoSb, Co₂P, Zr₂Co, HfCo₂, FeGe, FeSi and Cr₃Si lay about 0.1 to 0.2 eV per atom above measured ones, but those of Pt's alloys with Cr or Fe (CrPt₃, FePt, FePt₃ and Fe₃Pt) lay about as far below.", "r²SCAN can give a metal moments that are too large, or that the real one lacks, and can choose the wrong order."], "values": {"formation_energy_eV_per_atom": -0.589, "energy_above_hull_meV_per_atom": 23, "cohesive_energy_eV_per_atom": 5.47, "band_gap_eV": 0.0, "states_at_fermi_level_per_eV_per_atom": 0.66, "unenhanced_sommerfeld_coefficient_mJ_per_K2_per_mol_of_atoms": 1.55, "density_g_per_cm3": 7.55, "volume_Å3_per_atom": 14.15, "magnetic_order": "ferromagnetic", "kind_of_order_is_decided_in_this_method": true, "net_moment_μB_per_formula_unit": 1.65, "dimensions_of_bonding": 3, "is_polar": false, "nearest_neighbours_Å": {"Ti–Co": 2.64, "Ti–Rh": 2.64}, "neighbours": {"Ti": "4 Co at 2.64 Å, 4 Rh at 2.64 Å and 6 Ti at 3.05 Å", "Co": "8 Ti at 2.64 Å and 6 Rh at 3.05 Å", "Rh": "8 Ti at 2.64 Å and 6 Co at 3.05 Å"}, "lowest_mixture_of_other_formulas": [{"formula": "TiCo", "space_group": "Pm-3m", "share_of_atoms": 0.5, "formation_energy_eV_per_atom": -0.408, "structure_is_from": "the Materials Project"}, {"formula": "TiRh", "space_group": "Cmcm", "share_of_atoms": 0.5, "formation_energy_eV_per_atom": -0.814, "structure_is_by_analogy": true}], "energy_above_that_mixture_meV_per_atom": 23}, "structure": {"cell": {"a": 6.095}, "sites": [["Ti", "8c", 0.25, 0.25, 0.25], ["Co", "4a", 0, 0, 0], ["Rh", "4b", 0.5, 0.5, 0.5]], "relaxed_in": "r²SCAN", "before_relaxation": {"source": "a calculated one from the Alexandria database", "space_group": "Fm-3m", "cell": {"a": 6.103}, "sites": [["Ti", "8c", 0.25, 0.25, 0.25], ["Co", "4a", 0, 0, 0], ["Rh", "4b", 0.5, 0.5, 0.5]]}}, "notes_on_the_results": {"notes": ["The relaxed crystal is itself among the listed phases, one built by analogy with a form of Ti₂CoIr."]}, "run_times": {"relaxation_and_ground_state": ["The learned potential PET-OMat, first guess at the structure, which DFT may not use (4 atoms): 8 s on 4 vCPUs (AMD EPYC).", "r²SCAN single point, 6 runs: from 4 s (4 atoms, 9×9×9 k-mesh, light settings) to 14 s (8 atoms, 512 k-points, spin-polarised, light settings) on 4 vCPUs (AMD EPYC), summing to 47 s.", "r²SCAN single point, 4 runs (spin-polarised): from 15 s (16 atoms, 256 k-points, light settings) to 56 s (16 atoms, 1,024 k-points) on 16 vCPUs (Intel Xeon), summing to 1.8 min.", "r²SCAN relaxation (4 atoms, 9×9×9 k-mesh, spin-polarised, 4 steps): 9 s on 4 vCPUs (AMD EPYC).", "r²SCAN relaxation, 2 runs (spin-polarised): 13 s (4 atoms, 16×16×16 k-mesh, 4 steps) and 38 s (16 atoms, 200 k-points, 5 steps) on 16 vCPUs (Intel Xeon).", "r²SCAN single point with band energies (4 atoms, 16×16×16 k-mesh, bands at 132 k-points, spin-polarised): 13 s on 4 vCPUs (AMD EPYC).", "Together these used 48 vCPU-minutes."]}}